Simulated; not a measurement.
{"formula": "Ag2InGaS4", "space_group": "I-4", "property": "point defect", "of": {"defect": "Ag vacancy", "site": ["Ag", "2c", 0, 0.5, 0.25]}, "method": {"name": "r²SCAN supercell at one k-point, searched from several starting structures in PBEsol, corrected for its size, and set against HSE06's band edges", "program": "VASP 6.6.1, with our DFT code for the band edges and the permittivity, and pydefect 0.10.1 for the correction", "known_error": "This sort of defect wasn't checked systematically, but donors' levels deeper than 0.1 eV were 0.4 eV from measured ones on average, and anion vacancies' 0.6 eV; formation energies were 0.5 eV off for Schottky and Frenkel pairs, nearly all in halides, and a like calculation of neutral oxygen vacancies was 0.8 eV off."}, "notes": ["Charges from +1 to −1 were calculated, in a supercell of 48 atoms whose images lie 10.7 Å apart. There, at one mean-value k-point, away from Γ, VASP relaxed nine defect structures with PBEsol, and then, with r²SCAN, the best at each charge that the defect held. A relaxation stops, often at its first step in the second functional, once it is predicted to gain under 4 meV more in the first or 8 meV in the second, and that gain is counted. One that runs out of steps may have up to 50 meV left. The size correction (after Kumagai and Oba) uses a static permittivity of 9.3 to 9.5 by axis. Of two sites it is on the one that is lowest at a charge of −1, by 0.06 eV in PBEsol. Its other charges were started only there, and on another site its levels may differ.", "Only the nearest neighbours are listed, so longer bonds may be left out.", "The remaining notes are on the crystal's structure and ground state.", "r²SCAN puts Cu's and Ag's filled d levels too high, so such a compound's gap is typically 0.6 to 1.1 eV too narrow, and can close."], "values": {"host_band_gap_eV": 1.83, "stable_charges": [0, -1], "transition_levels": [{"charges": "0/-1", "above_valence_band_eV": 0.1, "below_conduction_band_eV": 1.73, "kind": "shallow acceptor"}], "formation_energy_with_fermi_level_at_valence_band_top_eV": {"+1": 1.63, "0": 1.2, "-1": 1.3}, "formation_energy_with_fermi_level_in_mid_gap_eV": 0.38, "growth_for_these_energies": {"favours_the_defect": "most", "chemical_potentials_from_elements_at_0_K_eV": {"Ag": -0.34}, "in_equilibrium_with": ["elemental S", "solid AgInS₂ from the Materials Project", "solid AgIn₅S₈ from the Materials Project"]}, "opposite_growth": {"chemical_potentials_from_elements_at_0_K_eV": {"Ag": 0.0}, "in_equilibrium_with": ["elemental Ag"], "adds_to_formation_energy_eV": 0.34}}, "structure": {"cell": {"a": 5.823, "c": 10.873}, "sites": [["Ag", "2a", 0, 0, 0], ["Ag", "2c", 0, 0.5, 0.25], ["In", "2b", 0, 0, 0.5], ["Ga", "2d", 0, 0.5, 0.75], ["S", "8g", 0.2244, 0.2653, 0.6316]], "relaxed_in": "r²SCAN", "starting_structure": "a calculated one from the Materials Project"}, "ground_state": {"method": "r²SCAN", "program": "our DFT code", "energy_above_hull_meV_per_atom": 0, "magnetic_order": "none"}, "notes_on_the_results": {"notes": ["Aligned by the mean electrostatic potential, HSE06's valence-band top lies 0.48 eV below r²SCAN's, and its conduction-band bottom 0.20 eV above r²SCAN's, whose gap is 1.15 eV with the supercell's settings. Unless it is said below, a deep level stays put while those edges move, so its depth changes by that edge's shift.", "The level (0/−1) is shallow: no deeper state of its hole was found by a search that began in PBEsol, and a hydrogen-like model with a calculated band mass of 0.66 free-electron masses binds it by roughly 0.1 eV. No positive state was found to be stable in the gap (though the crossing (+1/−1) lies only 0.16 eV inside the valence band).", "At a charge of −1, its 4 nearest S (at first 2.57 Å away) move about 0.1 Å inwards.", "At a charge of +1 it or the atoms near it can rearrange, but the best such structure that was found misses being stable by 0.43 eV where it comes nearest: one S atom nearby moves 1.1 Å, and then has 1 S at 2.10 Å, 1 Ga at 2.40 Å and 1 Ag at 2.56 Å, while one other S atom moves 0.9 Å.", "With the Fermi level less than 0.53 eV below the conduction-band bottom its energy is below zero, so it would form until it had pushed the Fermi level back."]}, "run_times": {"this_property": ["Our DFT code, r²SCAN single point (8 atoms, 4×4×4 k-mesh): 6 s on 4 vCPUs (AMD EPYC).", "Our DFT code, HSE06 single point (8 atoms, 75 k-points): 30 s on 16 vCPUs (AMD EPYC).", "Our DFT code, r²SCAN single point with band energies (8 atoms, 5×5×5 k-mesh, bands at 4 k-points): 7 s on 4 vCPUs (AMD EPYC).", "Our DFT code, r²SCAN DFPT Γ-point phonons, permittivity and Born charges with their ground state (8 atoms, 128 k-points, 9×9×9 k-mesh for the density and further k-points of its own for the field's response): 80 s on 16 vCPUs (AMD EPYC).", "pydefect, finite-size charge corrections, 9 runs: 2 to 4 s each on 4 vCPUs, summing to 25 s.", "Its runs, timed or not, include those on the perfect crystal, and any on an element, but not those behind its hull of competing phases."]}}